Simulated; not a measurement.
{"title": "Selective deposition: binding and first reactions of SiMe₂(nOct)(NMe₂) [(dimethylamino)dimethyl(octyl)silane] on bare Cu(111)", "notation": "A star marks what is bound to the surface. Me is methyl, nOct is octyl and NMe₂ is dimethylamido.", "series": [{"series": "Selective deposition: SiMe₂(nOct)(NMe₂) [(dimethylamino)dimethyl(octyl)silane] on each surface", "what_changes": "the surface"}, {"series": "Selective deposition: each inhibitor on bare Cu(111)", "what_changes": "the inhibitor"}], "method": {"slab": "The slab was cut from the bulk crystal, with 4 atomic layers. The lowest 2 are held at the bulk's places. Its pattern was then repeated in a wider cell. For this record DFT relaxed all but the 54 held atoms of the slab's 108 (Cu₁₀₈), in a periodic cell of 13.08 by 13.08 Å at 120° (1.48 nm²) that is 30 Å high.", "dft": "Plane-wave PAW DFT, with a cutoff of 510 eV (around which the plane waves fade out), a 3×3 mesh of k-points shifted from Γ by 0.5 and 0.5 of a step, Gaussian smearing of 0.2 eV and a dipole correction. Each gas is one molecule in a box, at the same cutoff. Structures were converged on r²SCAN+rVV10's own forces, to 0.03 eV/Å unless a doubt says otherwise, by our optimiser, in which a learned potential only chooses the next point. Each energy is then a single point with a search for lower electronic states, magnetic ones included. The values in optB88-vdW, rev-vdW-DF2 and RPBE are such single points on r²SCAN+rVV10's structures, and not those methods' own minima or saddles. RPBE has no dispersion term, so can put a state that dispersion binds, as it does a large adsorbed molecule, far too high.", "search_for_poses": "Poses of the whole molecule were proposed by the learned potential PET-MAD-S 1.6.0 and another learned potential, from 240 starts and by brief heating. DFT relaxed 6 of the lowest. The bound state is the lowest that stayed whole, of those and of the reactions' own starts, and a lower one may exist.", "search_for_reactions": "The sorts of reaction were chosen by rule, from the molecule's groups and the face's sites. Each was searched with the potential PET-MAD (PET-MAD-S 1.6, learned from r²SCAN without spin), with D3(BJ) added, from many docked starts at a few sites of each kind and from the lowest poses, by climbing from half-made bonds and by driving them. DFT followed the likeliest paths of the likeliest sorts, going by their tops and by how firmly their products are held. A product is its own path's, and a lower one may lie at another site. A saddle has a negative curvature in DFT, and was followed down on both sides. No barrier was searched for between the gas, the bound state and a path's own start. A lower path, or another reaction altogether, may exist.", "warnings": "The optimiser's points go through the program's interface for dynamics, which can warn of a trajectory's energy whenever the search jumps to an unrelated structure. A real change of electronic state at a given structure shows against its single point, and is then listed as a doubt.", "states": "All of these are r²SCAN+rVV10's, unless a key names another method. An atom's number is its place in the cell, and a bonded neighbour is any atom within about 1.3 times the sum of the covalent radii, which at a saddle can be a mere contact. Energies count from the surface before the step, with any arriving gas far away. An imaginary wavenumber is from DFT's curvature along a direction that the optimiser's model gave, so its size is a lower limit. Where a molecule has no bound empty level, its LUMO is a state of its box. A d band's centre is taken from 10 eV below the Fermi level to 5 eV above. The dipole is the whole cell's, and is positive where its positive end is on top. Lists of vibrations hold the other atoms still, and so can give a smaller imaginary one. Positions are those of the molecule and the atoms that hold it, with the vacuum along +z."}, "known_errors": ["This method's transition states missed our check against measurements: r²SCAN+rVV10 put 18 of 19, mostly of small molecules on silicon and metals, lower against the gas than experiments do, and was off by 0.38 eV on average (76% of their mean size, or 3.7 decades in a rate at 250 °C), and rev-vdW-DF2 by 0.30 eV (59%). A second check judged r²SCAN+rVV10's mean errors by pass marks that we fixed beforehand. Its measurements are mostly of small molecules, and its desorptions mostly of weakly bound ones, near 200 K. The 55 free-energy barriers to desorption from metals were 22% off, mostly too high, which passes, but is no better than guessing one value for all (rev-vdW-DF2 was 30% off, mostly too low, and misses). Without Au and Ag r²SCAN+rVV10's error is 32%, which would miss. The 31 on bare oxides and graphite were 18% off, which passes (rev-vdW-DF2 was 29% off, and misses). The 20 prefactors of desorption were 1.5 decades off, mostly too high, which only just passes, but is no better than guessing one value for all. The 16 free-energy barriers to a first reaction on metals were 26% off, mostly too low, which misses (rev-vdW-DF2 was 26% off, mostly too low, and misses). The 14 free-energy barriers to a layer's decomposition on metals were 51% off, mostly too high, which misses, and is no better than guessing one value for all (rev-vdW-DF2 was 50% off, and misses). The worst was four times too high, in a perfect layer that left its fragments no free site, and 3 more layers gave no value. The 10 chances that a precursor reacts at a collision were 4.2 decades off, too high in 8, which misses, and is no better than guessing one value for all (rev-vdW-DF2 was 4.0 decades off, too high in 8, and misses). About half of those references are our estimates from the dose that saturates a face, whereas the calculation is for its best site. The 12 chances that H₂ or CH₄ reacts at a collision with a metal were 1.6 decades off, too high in 12, which passes (rev-vdW-DF2 was 1.0 decades off, too high in 10, and passes). The 43 full layers' densities were 27% off, which misses. On metals the outcome was right for 42 of 43 molecules that react on heating, and 18 of 27 that leave whole, which misses. Another 5 of its slowest cases hadn't ended. No rate was checked for a precursor of Mo, Ru or Hf, on a native oxide, or for any precursor on a layer.", "In r²SCAN+rVV10, 39 bound states moved by 0.02 eV on average (1% of the binding), and by 0.2 eV at most. The tops of 34 fastest reactions moved by 0.11 eV (11% of the barrier): four were lower by 0.1 to 0.5 eV, and three were higher, the worst by 0.8 and 1.2 eV. Once a slower reaction's top fell by 0.5 eV, which made it the fastest. Both searches share their potentials and their rules for sites, so they can miss the same path.", "Outside the rates, energies are electronic ones, extrapolated to no smearing, with no zero-point, thermal or entropy terms and no spin–orbit coupling. They hold for this slab and coverage, and the slab's size wasn't varied for this case.", "The face is one ideal slab, without steps, defects or impurities other than any that its description names, and it carries one such molecule in each cell.", "These are calculated steps on ideal slabs, and no forecast of whether or where a film grows, even where the methods agree. A rule that we built on such steps called 22 of 50 published cases of selective deposition rightly (44%), where always saying “no selectivity” gets 25."], "doubts": ["Some of these results are doubtful; see the notes after them."], "binding": {"value": {"quantity": "adsorption energy, which is negative where it binds. With its sign turned it's the barrier to desorption, if none lies in the way of adsorption", "eV": {"r²SCAN+rVV10": -1.82, "optB88-vdW": -1.68, "rev-vdW-DF2": -1.36, "RPBE": 1.3}, "agreement": "The slab's 3 methods with dispersion agree on the sign, and span 0.46 eV, or 25% of r²SCAN+rVV10's value. RPBE, without dispersion, has the opposite sign to r²SCAN+rVV10."}, "relaxed_poses_above_the_lowest_in_r²SCAN+rVV10_eV": "0.00, 0.06, 0.09, 0.27, 0.41, 0.46. These are the relaxations' own energies, before any search for a lower magnetic state.", "held_by": "1 bond between its N and the face's Cu", "shortest_distances_Å": {"its N to the face's Cu": 2.31}, "its_most_stretched_bond": "Si–N, by 4%", "states": {"the surface alone": {"bonded_neighbours_Å": {"Cu82": "9 Cu at 2.50 to 2.52", "Cu94": "9 Cu at 2.50 to 2.52"}, "bader_charges_e": {"Cu82": -0.03, "Cu94": -0.03}, "work_function_eV": 4.94, "d_band_centres_from_the_fermi_level_eV": {"Cu82": -2.64, "Cu94": -2.64}, "dipole_e_Å": 0.01}, "the free molecule": {"bonded_neighbours_Å": {"Si109": "N144 1.73, C110 1.87, C114 1.87, C125 1.88", "H142": "C125 1.10", "N144": "C143 1.45, C145 1.45, Si109 1.73"}, "bader_charges_e": {"Si109": 3.01, "H142": -0.02, "N144": -1.52}, "homo_lumo_gap_eV": {"r²SCAN+rVV10": 4.69}}, "the bound molecule": {"bonded_neighbours_Å": {"Cu82": "N144 2.31, 9 Cu at 2.53 to 2.69", "Cu94": "9 Cu at 2.47 to 2.55", "Si109": "N144 1.80, C110 1.86, C125 1.87, C114 1.88", "H142": "C125 1.11", "N144": "C143 1.48, C145 1.48, Si109 1.80, Cu82 2.31"}, "bader_charges_e": {"Cu82": 0.14, "Cu94": -0.02, "Si109": 2.98, "H142": -0.01, "N144": -1.42, "sum over the atoms from the gas": -0.07}, "work_function_eV": 3.83, "dipole_e_Å": 0.92}}, "vibrations": {"method": "r²SCAN+rVV10, harmonic, with imaginary wavenumbers written as negative", "moving_atoms": "C12H29NSi", "zero_point_energy_less_the_reactants_eV": -0.05, "wavenumbers_per_cm": [3107, 3092, 3090, 3079, 3079, 3073, 3044, 3044, 3019, 3017, 3012, 3007, 3000, 2998, 2994, 2993, 2990, 2988, 2964, 2948, 2943, 2942, 2935, 2924, 2903, 2901, 2889, 2882, 2864, 1491, 1484, 1479, 1477, 1473, 1469, 1468, 1461, 1453, 1451, 1451, 1449, 1448, 1446, 1439, 1426, 1413, 1411, 1407, 1388, 1380, 1378, 1364, 1333, 1327, 1319, 1311, 1306, 1287, 1272, 1270, 1264, 1240, 1237, 1226, 1189, 1184, 1159, 1128, 1124, 1099, 1076, 1073, 1059, 1049, 1041, 1037, 1020, 992, 984, 916, 904, 896, 844, 830, 803, 781, 750, 746, 730, 711, 706, 683, 666, 634, 593, 486, 454, 426, 383, 344, 333, 304, 296, 287, 266, 252, 247, 234, 215, 192, 187, 182, 173, 163, 148, 141, 138, 135, 112, 107, 99, 89, 73, 69, 63, 52, 48, 36, 26]}, "positions_Å": "Cu82 -1.46 27.71 12.42; Cu94 -3.64 26.43 12.13; Si109 -2.71 27.96 15.67; C110 -3.57 29.55 15.25; H111 -2.89 30.40 15.17; H112 -4.29 29.78 16.05; H113 -4.15 29.50 14.32; C114 -2.27 28.05 17.49; H115 -1.64 27.22 17.83; H116 -1.77 28.98 17.75; H117 -3.20 28.01 18.07; C118 -12.11 23.23 15.55; C119 -10.60 23.10 15.54; C120 -9.88 24.44 15.58; C121 -8.36 24.30 15.55; C122 -7.60 25.61 15.61; C123 -6.10 25.41 15.52; C124 -5.29 26.70 15.60; C125 -3.79 26.45 15.40; H126 -12.60 22.26 15.50; H127 -12.46 23.81 14.69; H128 -12.46 23.74 16.46; H129 -10.26 22.48 16.38; H130 -10.29 22.57 14.63; H131 -10.20 25.05 14.72; H132 -10.18 25.00 16.48; H133 -8.04 23.65 16.37; H134 -8.08 23.77 14.62; H135 -7.86 26.15 16.54; H136 -7.93 26.26 14.78; H137 -5.77 24.72 16.30; H138 -5.87 24.91 14.56; H139 -5.48 27.19 16.57; H140 -5.65 27.40 14.83; H141 -3.46 25.65 16.07; H142 -3.63 26.06 14.38; C143 -0.24 28.82 15.04; N144 -1.20 27.75 14.71; C145 -0.57 26.46 15.05; H146 0.68 28.68 14.45; H147 -0.65 29.80 14.80; H148 0.05 28.80 16.10; H149 -1.22 25.63 14.78; H150 -0.32 26.39 16.12; H151 0.37 26.34 14.49"}, "reactions": [{"sort": "scission of one of its C–H bonds", "equation": "SiMe₂(nOct)(NMe₂) → C₁₂H₂₈NSi* + H*, by C–H scission", "reacting_bonds": {"where_the_path's_search_began": "at a C bonded to three H and one Si, over one Cu atom", "bonds_to_break": ["C110–H113"], "pairs_that_the_search_drew_together": ["H113–Cu99", "C110–Cu99"]}, "outcome": "One saddle was found on the path. The product has a lower form, which a learned potential found and DFT relaxed, and the way to it wasn't calculated. The reaction energy is that form's.", "doubts": ["Some of these results are doubtful; see the notes after them."], "values": [{"quantity": "barrier, from the bound molecule to the highest saddle", "eV": {"r²SCAN+rVV10": 1.18, "optB88-vdW": 1.39, "rev-vdW-DF2": 1.28, "RPBE": 1.54}, "agreement": "The slab's 3 methods with dispersion span 0.21 eV, or 18% of r²SCAN+rVV10's value."}, {"quantity": "energy of the highest saddle, from the reactants apart", "eV": {"r²SCAN+rVV10": -0.64, "optB88-vdW": -0.28, "rev-vdW-DF2": -0.09, "RPBE": 2.84}, "agreement": "The slab's 3 methods with dispersion agree on the sign, and span 0.55 eV, or 86% of r²SCAN+rVV10's value. RPBE, without dispersion, has the opposite sign to r²SCAN+rVV10."}, {"quantity": "reaction energy with all the products on the surface, from the reactants apart", "eV": {"r²SCAN+rVV10": -1.59, "optB88-vdW": -1.06, "rev-vdW-DF2": -0.88, "RPBE": 2.15}, "agreement": "The slab's 3 methods with dispersion agree on the sign, and span 0.71 eV, or 45% of r²SCAN+rVV10's value. RPBE, without dispersion, has the opposite sign to r²SCAN+rVV10."}], "states": [{"state": "the path's start", "is": "a minimum", "energy_eV": -1.82, "lengths_Å": {"C110–H113": 1.1, "H113–Cu99": 2.33, "C110–Cu99": 3.2}, "bonded_neighbours_Å": {"Cu99": "9 Cu at 2.47 to 2.54", "C110": "H111 1.09, H112 1.10, H113 1.10, Si109 1.86", "H113": "C110 1.10"}, "bader_charges_e": {"Cu99": -0.01, "C110": -0.78, "H113": 0.01, "sum over the atoms from the gas": -0.06}, "work_function_eV": 3.83, "dipole_e_Å": 0.92, "other_bonds_since_the_reactants": "Cu82–N144 formed"}, {"state": "the saddle", "is": "a saddle", "energy_eV": -0.64, "lengths_Å": {"C110–H113": 1.68, "H113–Cu99": 1.61, "C110–Cu99": 2.14}, "imaginary_wavenumber_per_cm": 1002, "bonded_neighbours_Å": {"Cu99": "H113 1.61, C110 2.14, 9 Cu at 2.55 to 2.62", "C110": "H111 1.09, H112 1.10, Si109 1.85, Cu99 2.14", "H113": "Cu99 1.61, Cu108 1.84"}, "bader_charges_e": {"Cu99": 0.17, "C110": -0.97, "H113": -0.1, "sum over the atoms from the gas": -0.32}, "work_function_eV": 3.81, "dipole_e_Å": 0.94, "other_bonds_since_the_reactants": "Cu82–N144 and Cu108–H113 formed"}, {"state": "the path's end", "is": "a minimum", "energy_eV": -1.31, "lengths_Å": {"C110–H113": 2.75, "H113–Cu99": 1.76, "C110–Cu99": 2.09}, "bonded_neighbours_Å": {"Cu99": "H113 1.76, C110 2.09, 9 Cu at 2.48 to 2.63", "C110": "H112 1.10, H111 1.11, Si109 1.87, Cu99 2.09, Cu100 2.31", "H113": "Cu89 1.66, Cu108 1.69, Cu99 1.76"}, "bader_charges_e": {"Cu99": 0.22, "C110": -1.09, "H113": -0.3, "sum over the atoms from the gas": -0.7}, "work_function_eV": 3.85, "dipole_e_Å": 0.9, "other_bonds_since_the_reactants": "Cu82–N144, Cu89–H113, Cu100–C110 and Cu108–H113 formed"}, {"state": "the settled product", "bonded_neighbours_Å": {"Cu99": "C110 2.02, 9 Cu at 2.48 to 2.60", "C110": "H112 1.10, H111 1.10, Si109 1.86, Cu99 2.02", "H113": "Cu107 1.73, Cu108 1.73, Cu106 1.73"}, "bader_charges_e": {"Cu99": 0.12, "C110": -1.07, "H113": -0.31}, "work_function_eV": 3.84, "dipole_e_Å": 0.91}], "vibrations_at_its_top": {"method": "r²SCAN+rVV10, harmonic, with imaginary wavenumbers written as negative", "moving_atoms": "C12H29CuNSi", "zero_point_energy_less_the_reactants_eV": -0.2, "wavenumbers_per_cm": [3107, 3090, 3078, 3074, 3058, 3054, 3044, 3020, 3015, 3012, 3012, 3007, 3007, 3006, 3001, 2993, 2992, 2988, 2967, 2946, 2943, 2929, 2925, 2914, 2912, 2906, 2901, 2871, 1492, 1485, 1480, 1476, 1474, 1470, 1468, 1461, 1454, 1453, 1450, 1450, 1448, 1444, 1442, 1436, 1415, 1410, 1389, 1380, 1378, 1364, 1345, 1334, 1329, 1322, 1313, 1307, 1288, 1271, 1264, 1242, 1239, 1228, 1191, 1183, 1163, 1127, 1124, 1102, 1075, 1072, 1056, 1048, 1041, 1036, 1018, 993, 988, 982, 917, 904, 897, 884, 830, 804, 776, 759, 735, 716, 710, 707, 684, 661, 620, 597, 534, 485, 457, 431, 393, 383, 344, 332, 326, 301, 286, 261, 257, 246, 219, 203, 195, 191, 182, 178, 172, 167, 152, 150, 141, 135, 127, 123, 105, 103, 91, 76, 65, 61, 50, 43, 28, -1006]}, "positions_Å": {"the saddle": "Cu82 -1.44 5.02 12.37; Cu99 -3.64 6.31 12.30; Cu108 -5.86 7.56 12.13; Si109 -2.96 5.29 15.29; C110 -3.86 6.65 14.41; H111 -3.36 7.62 14.44; H112 -4.82 6.79 14.92; H113 -4.98 6.35 13.20; C114 -2.76 5.80 17.09; H115 -2.12 5.11 17.64; H116 -2.36 6.81 17.20; H117 -3.74 5.79 17.57; C118 -12.22 0.45 15.59; C119 -10.71 0.26 15.58; C120 -9.95 1.58 15.63; C121 -8.44 1.41 15.59; C122 -7.68 2.72 15.62; C123 -6.17 2.54 15.51; C124 -5.41 3.86 15.48; C125 -3.90 3.68 15.27; H126 -12.76 -0.50 15.52; H127 -12.54 1.05 14.73; H128 -12.55 0.97 16.49; H129 -10.41 -0.37 16.42; H130 -10.42 -0.28 14.67; H131 -10.26 2.20 14.77; H132 -10.24 2.14 16.52; H133 -8.12 0.77 16.42; H134 -8.17 0.86 14.67; H135 -7.92 3.27 16.54; H136 -8.02 3.36 14.79; H137 -5.80 1.91 16.33; H138 -5.95 1.99 14.58; H139 -5.60 4.41 16.41; H140 -5.82 4.48 14.67; H141 -3.49 3.02 16.04; H142 -3.74 3.13 14.32; C143 -0.43 6.18 14.98; N144 -1.32 5.06 14.59; C145 -0.70 3.80 15.06; H146 0.53 6.08 14.48; H147 -0.87 7.13 14.69; H148 -0.25 6.18 16.06; H149 -1.29 2.94 14.74; H150 -0.61 3.79 16.16; H151 0.31 3.71 14.64", "the settled product": "Cu82 -1.46 5.05 12.35; Cu99 -3.67 6.31 12.20; Cu106 -8.00 8.82 12.19; Cu107 -8.01 6.29 12.17; Cu108 -5.84 7.55 12.19; Si109 -3.11 5.81 15.10; C110 -3.86 7.14 14.04; H111 -3.36 8.09 14.30; H112 -4.90 7.25 14.40; H113 -7.30 7.54 13.13; C114 -2.95 6.47 16.85; H115 -2.40 5.79 17.51; H116 -2.46 7.45 16.88; H117 -3.95 6.60 17.27; C118 -12.32 0.76 15.57; C119 -10.81 0.65 15.60; C120 -10.11 2.00 15.56; C121 -8.59 1.90 15.58; C122 -7.88 3.24 15.52; C123 -6.37 3.11 15.49; C124 -5.63 4.43 15.35; C125 -4.12 4.23 15.22; H126 -12.81 -0.22 15.57; H127 -12.66 1.29 14.66; H128 -12.69 1.33 16.43; H129 -10.49 0.10 16.49; H130 -10.47 0.06 14.73; H131 -10.42 2.54 14.64; H132 -10.46 2.62 16.40; H133 -8.27 1.36 16.48; H134 -8.27 1.29 14.73; H135 -8.19 3.87 16.37; H136 -8.22 3.78 14.62; H137 -6.02 2.58 16.38; H138 -6.09 2.47 14.63; H139 -5.87 5.08 16.20; H140 -6.01 4.96 14.46; H141 -3.75 3.67 16.09; H142 -3.93 3.57 14.36; C143 -0.49 6.39 14.92; N144 -1.46 5.34 14.53; C145 -0.99 4.07 15.12; H146 0.49 6.18 14.47; H147 -0.81 7.37 14.56; H148 -0.36 6.43 16.01; H149 -1.62 3.24 14.80; H150 -0.98 4.11 16.22; H151 0.03 3.87 14.79"}, "notes_on_the_results": {"doubts": ["In the saddle the molecule comes within 2.6 Å of its periodic image, so the values are those of a crowded layer."]}}, {"sort": "scission of its Si–NMe₂ bond", "equation": "SiMe₂(nOct)(NMe₂) → SiMe₂(nOct)* + NMe₂*", "reacting_bonds": {"where_the_path's_search_began": "with the molecule's Si brought to a Cu atom bonded to nine Cu, and its N to a Cu atom bonded to nine Cu", "bonds_to_break": ["Si109–N144"], "pairs_that_the_search_drew_together": ["Si109–Cu99", "N144–Cu82"]}, "outcome": "One saddle was found on the path.", "doubts": ["Some of these results are doubtful; see the notes after them."], "values": [{"quantity": "barrier, from the bound molecule to the highest saddle", "eV": {"r²SCAN+rVV10": 1.87, "optB88-vdW": 1.94, "rev-vdW-DF2": 1.88, "RPBE": 2.22}, "agreement": "The slab's 3 methods with dispersion span 0.07 eV, or 4% of r²SCAN+rVV10's value."}, {"quantity": "energy of the highest saddle, from the reactants apart", "eV": {"r²SCAN+rVV10": 0.05, "optB88-vdW": 0.27, "rev-vdW-DF2": 0.51, "RPBE": 3.52}, "agreement": "The slab's 3 methods with dispersion agree on the sign, and span 0.46 eV, about a value near zero. RPBE, without dispersion, has the same sign as r²SCAN+rVV10."}, {"quantity": "reaction energy with all the products on the surface, from the reactants apart", "eV": {"r²SCAN+rVV10": -1.25, "optB88-vdW": -0.86, "rev-vdW-DF2": -0.64, "RPBE": 2.24}, "agreement": "The slab's 3 methods with dispersion agree on the sign, and span 0.61 eV, or 49% of r²SCAN+rVV10's value. RPBE, without dispersion, has the opposite sign to r²SCAN+rVV10."}], "states": [{"state": "the saddle", "is": "a saddle", "energy_eV": 0.05, "lengths_Å": {"Si109–N144": 2.53, "Si109–Cu99": 2.49, "N144–Cu82": 1.97}, "imaginary_wavenumber_per_cm": 157, "bonded_neighbours_Å": {"Cu82": "N144 1.97, 9 Cu at 2.53 to 2.60", "Cu99": "Si109 2.49, 9 Cu at 2.51 to 2.60", "Si109": "C114 1.89, C125 1.91, C110 1.94, Cu99 2.49", "N144": "C143 1.45, C145 1.46, Cu82 1.97"}, "bader_charges_e": {"Cu82": 0.21, "Cu99": -0.15, "Si109": 2.33, "N144": -1.08, "sum over the atoms from the gas": -0.32}, "work_function_eV": 4.14, "dipole_e_Å": 0.66}, {"state": "the path's end", "is": "a minimum", "energy_eV": -1.25, "lengths_Å": {"Si109–N144": 5.13, "Si109–Cu99": 2.67, "N144–Cu82": 2.01}, "bonded_neighbours_Å": {"Cu82": "N144 2.01, 9 Cu at 2.52 to 2.62", "Cu99": "9 Cu at 2.47 to 2.56, Si109 2.67", "Si109": "C110 1.89, C114 1.90, C125 1.91, Cu89 2.51, Cu108 2.67, Cu99 2.67", "N144": "C145 1.46, C143 1.47, Cu82 2.01, Cu84 2.02"}, "bader_charges_e": {"Cu82": 0.19, "Cu99": 0.03, "Si109": 2.13, "N144": -1.09, "sum over the atoms from the gas": -0.51}, "work_function_eV": 4.06, "dipole_e_Å": 0.72, "other_bonds_since_the_reactants": "Cu84–N144, Cu89–Si109 and Cu108–Si109 formed"}], "notes_on_the_results": {"doubts": ["In the saddle the molecule comes within 2.6 Å of its periodic image, so the values are those of a crowded layer."]}}], "rates": {"about": "Rates are by transition-state theory, from each named method's energies on r²SCAN+rVV10's structures, with a value for each temperature. The spread is the range of the methods' logarithms. rev-vdW-DF2 and optB88-vdW are close kin, so their agreement shows little. Gases are ideal, with their translation, rigid rotation, symmetry number and spin. Calculated vibrations are r²SCAN+rVV10's harmonic ones, of the whole molecule and of the surface's light atoms that it engages. A small imaginary one counts as real, and any under 50 cm⁻¹ is raised to that. Estimated vibrations come from a rule of ours, which turns a gas's rigid motions into soft vibrations and is fitted to calculated ones, so their prefactors are only typical ones. On 919 calculated states, most of them outside that fit, it misses the free energy's thermal part by 12% on average (about 13-fold in a rate at 280 °C), and by far more with bulky ligands, so it's shifted to match a like calculated state where there is one. Every site is taken to cover 0.2 nm², to match the calculated one, to ignore its neighbours and to trap each molecule that strikes it while it's empty. Desorption follows from that by detailed balance. “At once” marks a constant over kT/h, about 10¹³ s⁻¹, where this theory fails and no spread is given. A reaction's rate is how fast an unreacted site is converted for good, if that were its only reaction. A product can fall back until its by-product leaves, or until a further step uses it up, which is assumed to take a second. Only the time that a site spends unreacted is counted, so a rate can exceed that step's. An H atom that splits off an arriving molecule on a metal is assumed not to return. The rate includes the wait for a molecule, so it can't exceed the collisions, and methods that all reach that limit may still differ on the barrier. Tunnelling, other conformers and a weakly bound molecule's free gliding are left out, so the spread isn't the whole error. These are single steps on an ideal face, and not rates of growth.", "celsius": [150, 250, 350, 450], "gas_pressure_Pa": 10, "log10_collisions_with_a_site_per_second": [4.2, 4.2, 4.2, 4.1], "the_whole_molecule": {"vibrations": "calculated", "entropy_of_adsorption_J_per_mol_K_at_250_C_and_1_bar": -243, "desorption": {"log10_prefactor_per_second_at_250_C": 20.7, "arrhenius_activation_energy_eV_at_250_C": {"r²SCAN+rVV10": 1.81, "rev-vdW-DF2": 1.35, "optB88-vdW": 1.67}, "log10_rate_constant_per_second": {"r²SCAN+rVV10": [-1.0, 3.2, 6.0, 8.0], "rev-vdW-DF2": [4.5, 7.6, 9.7, 11.2], "optB88-vdW": [0.8, 4.6, 7.2, 9.0], "spread": [5.5, 4.4, 3.7, 3.2]}}, "log10_share_of_sites_taken_if_it_did_not_react": {"r²SCAN+rVV10": [0.0, 0.0, -1.8, -3.8], "rev-vdW-DF2": [-0.5, -3.4, -5.5, -7.1], "optB88-vdW": [0.0, -0.6, -3.0, -4.9], "spread": [0.5, 3.4, 3.7, 3.3]}}, "reactions": [{"equation": "SiMe₂(nOct)(NMe₂) → C₁₂H₂₈NSi* + H*, by C–H scission", "note": "By r²SCAN+rVV10 at 150 °C its H could return within a second, so its rate holds only if that H is carried off.", "vibrations": "calculated", "over_its_transition_state_from_the_bound_molecule": {"log10_prefactor_per_second_at_250_C": 12.1, "arrhenius_activation_energy_eV_at_250_C": {"r²SCAN+rVV10": 1.04, "rev-vdW-DF2": 1.14, "optB88-vdW": 1.25}, "log10_rate_constant_per_second": {"r²SCAN+rVV10": [-0.2, 2.1, 3.7, 4.9], "rev-vdW-DF2": [-1.4, 1.2, 3.0, 4.3], "optB88-vdW": [-2.8, 0.1, 2.0, 3.4], "spread": [2.6, 2.0, 1.7, 1.5]}}, "log10_reverse_rate_constant_per_second": {"r²SCAN+rVV10": [2.1, 4.3, 5.8, 6.9], "rev-vdW-DF2": [4.1, 5.9, 7.1, 8.0], "optB88-vdW": [4.2, 6.0, 7.2, 8.1], "spread": [2.1, 1.7, 1.4, 1.2]}, "log10_chance_that_a_colliding_molecule_reacts_before_it_leaves": {"r²SCAN+rVV10": [-0.1, -1.1, -2.3, -3.1], "rev-vdW-DF2": [-5.9, -6.4, -6.7, -6.9], "optB88-vdW": [-3.6, -4.5, -5.2, -5.6], "spread": [5.8, 5.3, 4.4, 3.8]}, "log10_rate_per_site_per_second_if_it_were_the_only_reaction": {"r²SCAN+rVV10": [-0.2, 2.1, 1.9, 1.1], "rev-vdW-DF2": [-1.8, -2.2, -2.6, -2.8], "optB88-vdW": [-2.8, -0.5, -1.0, -1.4], "spread": [2.6, 4.3, 4.5, 3.9]}}, {"equation": "SiMe₂(nOct)(NMe₂) → SiMe₂(nOct)* + NMe₂*", "note": "By r²SCAN+rVV10 at 250 °C its product mostly falls back, so its rate rests on the assumed further step, and would be higher if that is quicker, as when its parts move apart on the metal or one of them desorbs.", "vibrations": "calculated and estimated", "over_its_transition_state_from_the_bound_molecule": {"log10_prefactor_per_second_at_250_C": 12.1, "log10_rate_constant_per_second": {"r²SCAN+rVV10": [-9.1, -5.1, -2.3, -0.3], "rev-vdW-DF2": [-9.2, -5.1, -2.3, -0.3], "optB88-vdW": [-9.9, -5.7, -2.8, -0.8], "spread": [0.8, 0.6, 0.5, 0.5]}}, "log10_rate_per_site_per_second_if_it_were_the_only_reaction": {"r²SCAN+rVV10": [-9.1, -6.1, -7.1, -8.5], "rev-vdW-DF2": [-9.8, -10.8, -11.9, -12.7], "optB88-vdW": [-10.2, -8.9, -10.2, -11.3], "spread": [1.1, 4.7, 4.8, 4.2]}}]}, "notes_on_the_results": {"doubts": ["The bound molecule comes within 2.6 Å of its periodic image, so its energy includes that contact."]}, "run_times": ["placing of the adsorbate's starts, by geometry alone: 11 s on 4 vCPUs (Intel Xeon).", "relaxations with a learned potential, and not DFT, 2 runs (151 atoms): 4 to 47 s each on one shared H100.", "anneals by molecular dynamics, and relaxations with a learned potential, and not DFT, 3 runs (151 atoms): 25 to 71 s each on one shared H100.", "search for poses with the learned potential PET-MAD-S 1.6.0 and D3 (151 atoms): 2,330 s on 16 vCPUs (Intel Xeon).", "r²SCAN+rVV10 relaxation, with the learned potential PET-MAD choosing the steps, 8 runs (108 to 151 atoms): 86 to 444 s each on 32 vCPUs (AMD EPYC, Intel Xeon).", "r²SCAN+rVV10 single point, with a search for lower electronic states, 9 runs (108 to 151 atoms): 703 to 1,286 s each on 32 vCPUs (AMD EPYC, Intel Xeon).", "r²SCAN+rVV10 relaxation of a molecule in the DFT code, with the learned potential PET-MAD choosing the steps (43 atoms): 51 s on 16 vCPUs (AMD EPYC).", "r²SCAN+rVV10 single point of a molecule in the DFT code, with a search for lower electronic states (43 atoms): 42 s on 16 vCPUs (AMD EPYC).", "search for the step's paths with the learned potential PET-MAD and D3(BJ), 2 runs (151 atoms): 3,448 to 4,464 s each on 32 vCPUs (AMD EPYC, Intel Xeon).", "r²SCAN+rVV10 search for saddles and their ends in the DFT code, with the learned potential PET-MAD choosing the steps, 2 runs (151 atoms): 4,063 to 16,382 s each on 32 vCPUs (AMD EPYC, Intel Xeon).", "rev-vdW-DF2 single point, with a search for lower electronic states, 3 runs (108 to 151 atoms): 496 to 2,371 s each on 32 vCPUs (Intel Xeon).", "optB88-vdW single point, with a search for lower electronic states, 3 runs (108 to 151 atoms): 273 to 1,650 s each on 32 vCPUs (AMD EPYC, Intel Xeon).", "RPBE single point, with a search for lower electronic states, 3 runs (108 to 151 atoms): 794 to 1,617 s each on 32 vCPUs (Intel Xeon).", "rev-vdW-DF2 single point of a molecule in the DFT code, with a search for lower electronic states (43 atoms): 73 s on 16 vCPUs (Intel Xeon).", "optB88-vdW single point of a molecule in the DFT code, with a search for lower electronic states (43 atoms): 114 s on 16 vCPUs (Intel Xeon).", "RPBE single point of a molecule in the DFT code, with a search for lower electronic states (43 atoms): 48 s on 16 vCPUs (Intel Xeon).", "rev-vdW-DF2 single points on 3 structures in the DFT code, with a search for lower electronic states, 2 runs (151 atoms): 1,281 to 1,863 s each on 32 vCPUs (AMD EPYC, Intel Xeon).", "optB88-vdW single points on 3 structures in the DFT code, with a search for lower electronic states, 2 runs (151 atoms): 1,376 to 1,746 s each on 32 vCPUs (AMD EPYC, Intel Xeon).", "RPBE single points on 3 structures in the DFT code, with a search for lower electronic states, 2 runs (151 atoms): 1,733 to 2,640 s each on 32 vCPUs (Intel Xeon).", "r²SCAN+rVV10 force constants by finite differences in the DFT code, 28 runs (108 to 151 atoms): 272 to 5,927 s each on 32 vCPUs (AMD EPYC, Intel Xeon).", "r²SCAN+rVV10 force constants by finite differences in the DFT code, 2 runs (43 atoms): 1,389 to 2,913 s each on 16 vCPUs (AMD EPYC, Intel Xeon)."]}